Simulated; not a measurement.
{"formula": "Li5VO(PO4)2", "space_group": "Ibam", "property": "effective masses", "method": {"name": "r²SCAN+U without spin–orbit coupling or phonons, as the bare bands' conductivity masses, averaged over each edge's carriers at 300 K", "program": "The DFT code and BoltzTraP2 26.3.1"}, "notes": ["A carrier's mass is the harmonic mean over directions.", "The distance to the next band is the least at one k-point, among the states within 0.1 eV of the edge.", "A density-of-states mass is that of one band with both spins which would hold as many carriers.", "The moments are held in their order, which a real crystal may have lost at 300 K. Another order, even of nearly the same energy, can halve or double a heavy mass.", "Values are capped at 50 mₑ. A heavier mass is only rough, and the interpolation's noise can make it far too light.", "These masses can depend strongly on the U, and with the same U two codes differed by a quarter in one of our tests. Real carriers in such a crystal may hop as small polarons, which are left out.", "Coordinates of k are in the reciprocal axes of the conventional cell.", "The remaining notes are on the crystal's structure and ground state.", "In our tests on oxides, the gap in r²SCAN with a U missed measured ones by 0.5 eV on average, and was about as often too wide as too narrow.", "r²SCAN+U can choose the wrong magnetic order, or give one to a crystal that really has none.", "With a U, an order of the d orbitals can distort a crystal far more than it really does."], "caution": "Some of these results are doubtful; see the notes after them.", "values": {"electron_mass_mₑ": 3.3, "electron_masses_by_direction_mₑ": {"along c": 1.1, "along b": "over 50", "along a": "over 50"}, "electron_density_of_states_mass_mₑ": 9.5, "effective_density_of_conduction_states_at_300_K_per_cm3": 7.4e+20, "conduction_bottom_at": "near k = (0, 0, 0.46)", "distance_to_the_next_conduction_band_of_its_spin_eV": 0.0, "distance_to_the_conduction_bottom_of_the_other_spin_eV": 1.21, "hole_mass_mₑ": 3.9, "hole_masses_by_direction_mₑ": {"along c": 1.3, "along b": "over 50", "along a": "over 50"}, "hole_density_of_states_mass_mₑ": 8.8, "effective_density_of_valence_states_at_300_K_per_cm3": 6.6e+20, "valence_top_at": "near k = (0, 0, 0.46)", "distance_to_the_next_valence_band_of_its_spin_eV": 0.0, "distance_to_the_valence_top_of_the_other_spin_eV": 1.99}, "structure": {"cell": {"a": 9.172, "b": 9.192, "c": 7.879}, "sites": [["Li", "4a", 0, 0, 0.25], ["Li", "8f", 0.2752, 0, 0.25], ["Li", "8g", 0, 0.2758, 0.25], ["V", "4d", 0.5, 0, 0], ["P", "8j", 0.2086, 0.2083, 0], ["O", "4b", 0.5, 0, 0.25], ["O", "8j", 0.1237, 0.6807, 0], ["O", "8j", 0.1855, 0.375, 0], ["O", "16k", 0.141, 0.1411, 0.1599]], "relaxed_in": "r²SCAN+U (U = 1 eV on V)", "starting_structure": "a calculated one from the Materials Project"}, "ground_state": {"method": "r²SCAN+U", "program": "dft", "energy_above_hull_meV_per_atom": 50, "magnetic_order": "ferromagnetic", "kind_of_order_is_decided_in_this_method": false}, "notes_on_the_results": {"notes": ["Electrons, whose edge lies at a point near k = (0, 0, 0.46): 1.11 mₑ along c, 250 along b and 280 along a, with a harmonic mean of 3.31. Their density-of-states mass, that of one band with both spins which would hold as many carriers as all their valleys do, is 9.53 mₑ. At the edge's own wavevector, the next band of its spin lies 0.03 eV higher. Among the states within 0.1 eV of the edge, that vertical distance falls to zero. The other spin's edge lies about 1.21 eV higher.", "Holes, whose edge lies at a point near k = (0, 0, 0.46): 1.34 mₑ along c, 61 along b and 64 along a, with a harmonic mean of 3.86. Their density-of-states mass, that of one band with both spins which would hold as many carriers as all their valleys do, is 8.83 mₑ. At the edge's own wavevector, the next band of its spin lies 0.04 eV lower. Among the states within 0.1 eV of the edge, that vertical distance falls to zero. The other spin's edge lies about 1.99 eV lower.", "The gap of these bands, 1.42 eV, is well under HSE06's, 3.07, but HSE06 can overstate the gaps of such compounds, so either may be the nearer.", "The remaining notes are on the crystal's structure and ground state.", "The crystal's structure is within 0.1 Å of space group I4/mcm.", "The crystal's relaxation began in space group I4/mcm with 34 atoms in the primitive cell, and didn't keep that symmetry.", "The magnetic order is undecided, since the lowest states are too close to rank with confidence."], "on_the_method": {"known_error": "We have no test on magnets or on bands as narrow as its electrons' and holes', whose masses depend strongly on the functional and the U, and whose real carriers often hop as small polarons."}}, "run_times": {"this_property": ["r²SCAN+U single point with band energies, 7 runs (34 atoms, 108 k-points, spin-polarised): from 20 s (bands at 2 k-points) to 95 s (bands at 320 k-points) on 16 vCPUs (AMD EPYC), summing to 6.4 min.", "BoltzTraP2, band interpolation and Boltzmann transport (34 atoms, 5 bands, 523 irreducible k-points): 18 s on 4 vCPUs (AMD EPYC).", "Together these used 1.7 vCPU-hours."]}}